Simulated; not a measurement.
{"series": "The ions of Ru(OH)ₙ, in the gas", "what_changes": "the number of OH ligands, n", "about": "These values are gathered from the members' own records, and the series may have further members that aren't given here. A pair of members is compared in the methods that have both. The methods disagree on it if two put it in opposite orders, each by more than any stated margin, and it's otherwise too close to tell if one is within that margin. Signs are counted likewise. A percentage is null where the mean size is within the margin. Agreement between methods doesn't show that they're right.", "quantities": [{"quantity": "the vertical ionisation energy, in eV", "methods_and_checks": ["Single points in PySCF, in a triple-zeta basis with diffuse functions (quadruple zeta for CCSD(T)), on ωB97X-D3(BJ) structures, with a shared spin–orbit shift and, unless the value is vertical, zero-point energy. A member may never have been made. The check that follows covers only the members that are marked as within it. On 24 measured vertical ionisation energies of transition metals' compounds (d⁰ and d¹⁰ halides and oxides, metallocenes and two carbonyls), ωB97M-V is off by a mean of 0.22 eV (2.3%), which passes the limit of 5% that was set beforehand, as do its trends."], "members": [{"member": "Ru(OH)", "ωB97M-V": 7.8, "PBE0-D3(BJ)": 7.73, "r²SCAN-D4": 7.71, "B2GP-PLYP-D3(BJ)": 7.72, "CCSD(T)": 7.67}, {"member": "Ru(OH)2", "ωB97M-V": 9.08, "PBE0-D3(BJ)": 9.05, "r²SCAN-D4": 8.82, "B2GP-PLYP-D3(BJ)": 9.11, "CCSD(T)": 9.18}, {"member": "Ru(OH)3", "ωB97M-V": 8.93, "PBE0-D3(BJ)": 8.68, "r²SCAN-D4": 8.36, "B2GP-PLYP-D3(BJ)": 8.62, "CCSD(T)": 8.72}, {"member": "Ru(OH)4", "ωB97M-V": 9.34, "PBE0-D3(BJ)": 9.0, "r²SCAN-D4": 8.59, "B2GP-PLYP-D3(BJ)": 8.9, "CCSD(T)": 9.06}], "agreement": {"margin": 0.05, "all methods": {"on_each_member's_sign": {"agree": 4, "disagree": 0}, "on_each_pair's_order": {"agree": 5, "disagree": 1}}, "PBE0-D3(BJ) against ωB97M-V": {"on_each_member's_sign": {"agree": 4, "disagree": 0}, "on_each_pair's_order": {"agree": 5, "disagree": 0, "too_close_to_tell": 1}, "mean_difference": -0.172, "mean_absolute_difference_as_percent_of_the_mean_size": 2.0, "mean_absolute_difference_in_changes_between_members_as_percent_of_their_mean_size": 23.3}, "r²SCAN-D4 against ωB97M-V": {"on_each_member's_sign": {"agree": 4, "disagree": 0}, "on_each_pair's_order": {"agree": 5, "disagree": 1}, "mean_difference": -0.417, "mean_absolute_difference_as_percent_of_the_mean_size": 4.8, "mean_absolute_difference_in_changes_between_members_as_percent_of_their_mean_size": 48.0}, "B2GP-PLYP-D3(BJ) against ωB97M-V": {"on_each_member's_sign": {"agree": 4, "disagree": 0}, "on_each_pair's_order": {"agree": 5, "disagree": 1}, "mean_difference": -0.2, "mean_absolute_difference_as_percent_of_the_mean_size": 2.4, "mean_absolute_difference_in_changes_between_members_as_percent_of_their_mean_size": 34.4}, "CCSD(T) against ωB97M-V": {"on_each_member's_sign": {"agree": 4, "disagree": 0}, "on_each_pair's_order": {"agree": 5, "disagree": 1}, "mean_difference": -0.13, "mean_absolute_difference_as_percent_of_the_mean_size": 2.0, "mean_absolute_difference_in_changes_between_members_as_percent_of_their_mean_size": 25.6}}}, {"quantity": "the adiabatic ionisation energy, in eV", "methods_and_checks": ["Single points in PySCF, in a triple-zeta basis with diffuse functions (quadruple zeta for CCSD(T)), on ωB97X-D3(BJ) structures, with a shared spin–orbit shift and, unless the value is vertical, zero-point energy. A member may never have been made. Each ion has the lowest form that any start reached. Other isomers weren't searched for, and may lie lower. The check that follows covers only the members that are marked as within it. On 23 measured adiabatic ionisation energies of transition metals' compounds (small oxides, carbonyls, Cp compounds and three monofluorides), ωB97M-V is off by a mean of 0.22 eV (2.9%), which passes the limit of 5% that was set beforehand, as do its trends."], "members": [{"member": "Ru(OH)", "ωB97M-V": 7.68, "PBE0-D3(BJ)": 7.62, "r²SCAN-D4": 7.63, "B2GP-PLYP-D3(BJ)": 7.62, "CCSD(T)": 7.59}, {"member": "Ru(OH)2", "note": "The doublet of Ru(OH)2⁺ lies too close to its quartet to be sure of its spin.", "ωB97M-V": 8.68, "PBE0-D3(BJ)": 8.61, "r²SCAN-D4": 8.43, "B2GP-PLYP-D3(BJ)": 8.63, "CCSD(T)": 8.74}, {"member": "Ru(OH)3", "ωB97M-V": 8.6, "PBE0-D3(BJ)": 8.39, "r²SCAN-D4": 8.15, "B2GP-PLYP-D3(BJ)": 8.39, "CCSD(T)": 8.5}, {"member": "Ru(OH)4", "ωB97M-V": 8.83, "PBE0-D3(BJ)": 8.52, "r²SCAN-D4": 8.21, "B2GP-PLYP-D3(BJ)": 8.45, "CCSD(T)": 8.69}], "agreement": {"margin": 0.05, "all methods": {"on_each_member's_sign": {"agree": 4, "disagree": 0}, "on_each_pair's_order": {"agree": 5, "disagree": 1}}, "PBE0-D3(BJ) against ωB97M-V": {"on_each_member's_sign": {"agree": 4, "disagree": 0}, "on_each_pair's_order": {"agree": 5, "disagree": 1}, "mean_difference": -0.162, "mean_absolute_difference_as_percent_of_the_mean_size": 1.9, "mean_absolute_difference_in_changes_between_members_as_percent_of_their_mean_size": 25.2}, "r²SCAN-D4 against ωB97M-V": {"on_each_member's_sign": {"agree": 4, "disagree": 0}, "on_each_pair's_order": {"agree": 5, "disagree": 1}, "mean_difference": -0.342, "mean_absolute_difference_as_percent_of_the_mean_size": 4.1, "mean_absolute_difference_in_changes_between_members_as_percent_of_their_mean_size": 54.1}, "B2GP-PLYP-D3(BJ) against ωB97M-V": {"on_each_member's_sign": {"agree": 4, "disagree": 0}, "on_each_pair's_order": {"agree": 5, "disagree": 1}, "mean_difference": -0.175, "mean_absolute_difference_as_percent_of_the_mean_size": 2.1, "mean_absolute_difference_in_changes_between_members_as_percent_of_their_mean_size": 32.3}, "CCSD(T) against ωB97M-V": {"on_each_member's_sign": {"agree": 4, "disagree": 0}, "on_each_pair's_order": {"agree": 5, "disagree": 0, "too_close_to_tell": 1}, "mean_difference": -0.0675, "mean_absolute_difference_as_percent_of_the_mean_size": 1.2, "mean_absolute_difference_in_changes_between_members_as_percent_of_their_mean_size": 17.3}}}, {"quantity": "the adiabatic electron affinity, in eV", "methods_and_checks": ["Single points in PySCF, in a triple-zeta basis with diffuse functions (quadruple zeta for CCSD(T)), on ωB97X-D3(BJ) structures, with a shared spin–orbit shift and, unless the value is vertical, zero-point energy. A member may never have been made. Each ion has the lowest form that any start reached. Other isomers weren't searched for, and may lie lower. The check that follows covers only the members that are marked as within it. On 36 measured adiabatic electron affinities of transition metals' compounds (mostly oxides and carbonyls, with only two halides), ωB97M-V is off by a mean of 0.20 eV (9.8%), which passes the limit of 12% that was set beforehand, as do its trends."], "members": [{"member": "Ru(OH)", "note": "ωB97M-V is 0.40 eV from CCSD(T) for this value, so the main value is unsure. The triplet of Ru(OH)⁻ lies too close to its quintet to be sure of its spin.", "ωB97M-V": 0.84, "PBE0-D3(BJ)": 0.9, "r²SCAN-D4": 1.05, "B2GP-PLYP-D3(BJ)": 0.99, "CCSD(T)": 1.24}, {"member": "Ru(OH)2", "ωB97M-V": 1.57, "PBE0-D3(BJ)": 1.39, "r²SCAN-D4": 1.46, "B2GP-PLYP-D3(BJ)": 1.58, "CCSD(T)": 1.64}, {"member": "Ru(OH)3", "note": "The triplet of Ru(OH)3⁻ lies too close to its singlet to be sure of its spin.", "ωB97M-V": 1.37, "PBE0-D3(BJ)": 1.25, "r²SCAN-D4": 1.23, "B2GP-PLYP-D3(BJ)": 1.44, "CCSD(T)": 1.55}, {"member": "Ru(OH)4", "ωB97M-V": 2.57, "PBE0-D3(BJ)": 2.5, "r²SCAN-D4": 2.47, "B2GP-PLYP-D3(BJ)": 2.49, "CCSD(T)": 2.69}], "agreement": {"margin": 0.05, "all methods": {"on_each_member's_sign": {"agree": 4, "disagree": 0}, "on_each_pair's_order": {"agree": 6, "disagree": 0}}, "PBE0-D3(BJ) against ωB97M-V": {"on_each_member's_sign": {"agree": 4, "disagree": 0}, "on_each_pair's_order": {"agree": 6, "disagree": 0}, "mean_difference": -0.0775, "mean_absolute_difference_as_percent_of_the_mean_size": 6.8, "mean_absolute_difference_in_changes_between_members_as_percent_of_their_mean_size": 14.3}, "r²SCAN-D4 against ωB97M-V": {"on_each_member's_sign": {"agree": 4, "disagree": 0}, "on_each_pair's_order": {"agree": 6, "disagree": 0}, "mean_difference": -0.035, "mean_absolute_difference_as_percent_of_the_mean_size": 8.8, "mean_absolute_difference_in_changes_between_members_as_percent_of_their_mean_size": 19.7}, "B2GP-PLYP-D3(BJ) against ωB97M-V": {"on_each_member's_sign": {"agree": 4, "disagree": 0}, "on_each_pair's_order": {"agree": 6, "disagree": 0}, "mean_difference": 0.0375, "mean_absolute_difference_as_percent_of_the_mean_size": 4.9, "mean_absolute_difference_in_changes_between_members_as_percent_of_their_mean_size": 13.9}, "CCSD(T) against ωB97M-V": {"on_each_member's_sign": {"agree": 4, "disagree": 0}, "on_each_pair's_order": {"agree": 6, "disagree": 0}, "mean_difference": 0.192, "mean_absolute_difference_as_percent_of_the_mean_size": 12.1, "mean_absolute_difference_in_changes_between_members_as_percent_of_their_mean_size": 19.5}}}, {"quantity": "the peak of the total cross section for ionisation by electrons, in Å²", "methods_and_checks": ["The binary-encounter-Bethe (BEB) model, on PySCF's Hartree–Fock orbitals with its threshold moved to DFT's ionisation energy, or on G₀W₀'s levels from ωB97X-D3(BJ). Both have core potentials beyond Ne. On 1 measured peak cross section of a transition metal's compound, BEB on Hartree–Fock's levels is off by 0.30 Å² (2.0%), but that is too few to judge."], "members": [{"member": "Ru(OH)", "BEB on Hartree–Fock's levels": 8.3, "BEB on G₀W₀'s levels": 10.1}, {"member": "Ru(OH)2", "BEB on Hartree–Fock's levels": 8.44, "BEB on G₀W₀'s levels": 10.4}, {"member": "Ru(OH)3", "BEB on Hartree–Fock's levels": 10.1, "BEB on G₀W₀'s levels": 12.5}, {"member": "Ru(OH)4", "BEB on Hartree–Fock's levels": 11.4, "BEB on G₀W₀'s levels": 14.0}], "agreement": {"BEB on G₀W₀'s levels against BEB on Hartree–Fock's levels": {"on_each_member's_sign": {"agree": 4, "disagree": 0}, "on_each_pair's_order": {"agree": 6, "disagree": 0}, "mean_difference": 2.19, "mean_absolute_difference_as_percent_of_the_mean_size": 22.9, "mean_absolute_difference_in_changes_between_members_as_percent_of_their_mean_size": 25.9}}}, {"quantity": "the mean static electronic polarisability, in Å³", "methods_and_checks": ["ωB97M-V without its VV10 term, in PySCF, with all electrons in x2c-TZVPPall and diffuse functions. The polarisability is the electronic part alone, from the dipole in small static fields. The check that follows covers only the members that are marked as within it. On 16 measured polarisabilities (of hydrides, halides, three metallocenes and OsO4), ωB97M-V is off by a mean of 0.31 Å³ (3.6%), which passes the limit of 6% that was set beforehand, as do its trends."], "members": [{"member": "Ru(OH)", "ωB97M-V": 6.91}, {"member": "Ru(OH)2", "ωB97M-V": 6.92}, {"member": "Ru(OH)3", "ωB97M-V": 7.71}, {"member": "Ru(OH)4", "ωB97M-V": 8.62}]}]}